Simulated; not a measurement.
{"film": "amorphous In–Zn oxide (In:Zn = 1:1)", "defect": "one added H", "series": "Added H atoms in amorphous In–Zn oxide (In:Zn = 1:1), from site to site", "method": "Plane-wave PAW DFT in our DFT code, at the one k-point (¼, ¼, ¼) and at the film's own fixed lattice. r²SCAN found the structures, with the middle of a smooth cutoff at 330 eV in the searches and then at 540 eV. HSE06, DD-PBE0 and HISS are single points at those structures, at 510 eV. DD-PBE0 has 1/ε∞ = 0.248 of exact exchange, by the film's calculated ε∞, and HISS is a double range-separated hybrid. An even number of electrons was relaxed without spin, and then tested for a lower magnetic state in r²SCAN, but in the hybrids only at saddles with a narrow gap. \"HSE06, relaxed\" is no single point, but has each structure converged again in HSE06. At each charge DFT relaxed starting structures about the site, and for a full shell that stayed there a learned potential proposed more. The lowest form at the site was taken, which needn't be the lowest in the cell. Where hops were searched, it then settled, step by step, into any lower minimum that it reaches with its electrons kept, either over less than 0.2 eV or, if that minimum is no hop away, by a way no higher than its lowest hop. Values are for the settled form unless they say otherwise. H was searched throughout one sphere, of radius 3.5 Å about an O, so its forms lie at different places. At +1 it's a hydroxyl. At −1 it was searched as H⁻ on metal, and separately as a hydroxyl beside two electrons that metals trap within 4.2 Å of the H, and a level takes the lower of those in each method unless it says otherwise. That second search mostly began by drawing two metals together as the O between them made way. It had no learned potential, hops or settling, so how fast its form arises is unknown, and charge 0 wasn't started from it. A formation energy has the Fermi level at the conduction edge, counts O from ½O₂ and H from ½H₂ at rest, and has Kumagai and Oba's correction for a charge's images. A level (q/q′) is the Fermi level at which those charges tie. Levels are counted from the same method's conduction edge in the perfect cell, with its atoms at rest, so a negative one is in the gap and a positive one in the band. That edge is at Γ, from a 2×2×2 mesh. Electrons that spread over more than a quarter of the atoms are the band's, and give no value. Atoms' shares and charges, lengths and harmonic wavenumbers are r²SCAN's. A free energy adds the ideal gas and three modes for each atom that comes or goes, and no other change in the film's vibrations or edges. To see whether the glass itself had relaxed, each full shell's form was undone, with any missing O put back in the best of up to 25 holes. A form one hop away wasn't, and may include such a gain. It's the end of one of the lowest few hops, and others may end lower. In, Ga and Zn count as bonded to O within 2.65, 2.35 and 2.5 Å, and to H within 2.45, 2.2 and 2.25. A bond to O is broken or made if it passes that by 0.15 Å on both sides. Coordinates are in Å from the O, the vacant site, the H or the middle of two H.", "film's_making": "The film is modelled by 7 cubic, periodic and stoichiometric cells of 162 atoms, with no surface and no hydrogen of their own. A learned potential cooled each from a melt, at 10 K/ps from 1,900 to 700 K, at no pressure. 5 more of this film's cells were dropped for beginning to crystallise. r²SCAN relaxed the cells to zero pressure, though a cube keeps a shear stress of about 1 GPa, and aged them: it put a vacancy (neutral, and +2) or a proton at each O, or a hydride beside each metal atom, relaxed, undid that and relaxed again, and kept any form that was over 0.04 eV lower with no O–O or metal–metal bond. A wider search can still find lower ones. A sputtered or ALD film isn't made so, and its structure may differ.", "known_errors": "At 34 sites r²SCAN's search was repeated with twice the effort and another seed. Of their 60 forms, 49 kept their energy within 0.05 eV. Seven came out lower, by up to 0.4 eV (about 30% of r²SCAN's gap), and four higher, by up to 0.75. Forms in five compositions were relaxed again in cells eight times as large, in r²SCAN at the lower cutoff and with no new search. Some bare vacancies then gave their electrons to the band, and fell by 0.4 to 1.5 eV (30% of r²SCAN's gap or more), so the small cell can hold forms that a film wouldn't. They were all three neutral ones whose filled level lay within 0.3 eV of the conduction edge, three of 13 from there to 0.7, and seven of nine at +1 within 0.6, but none of 13 deeper forms. With electrons kept at the defect, 39 levels moved by 0.05 eV (root mean square; 4% of that gap), and 81 formation energies by 0.06, but 20 others, in which more than five atoms move over 0.5 Å, by 0.18 (15%). At the same structures, 16 r²SCAN levels differed in VASP by 0.04 eV, and 40 formation energies by 0.07 (root mean squares; 3 and 5% of the gap). From each method's conduction edge, 29 levels lay on average 0.57 eV higher in r²SCAN than in the RPA with G₀W₀'s edge, and 0.40 higher in HSE06 (19 and 14% of G₀W₀'s gap). DD-PBE0's and HISS's differed from the RPA's by 2 and 5% of it (root mean squares), though their gaps are 17% wider. Those tests were made before the hydroxyl was searched at −1. With about twice the starts its energy stayed within 0.05 eV at 17 of 24 sites, fell at six, by up to 0.3 eV (about 25% of r²SCAN's gap), and rose at one, by 0.4. A site then also starts from the whole cell's other minima, which lowered about one in eight, by a median of 0.3 eV and up to 1.2. Others may be missed by as much. In cells eight times as large, 20 forms with two electrons trapped beside one H were relaxed again too. Five of the nine whose filled level lay over r²SCAN's conduction edge or within 0.3 eV of it gave them to the band, but none of 11 deeper ones. With their electrons kept, their levels moved by 0.05 eV (root mean square; 3% of r²SCAN's gap). With the hydroxyl, 13 r²SCAN levels differed in VASP by 0.02 eV (2% of the gap), and 11 lay on average 0.57 eV over the RPA's, HSE06's 0.36 over, DD-PBE0's 0.04 under and HISS's 0.06 over (19, 12, 1 and 2% of G₀W₀'s gap). The correction for images puts its whole charge at the H, which by a model of two point charges lowers its level by about 0.02 eV.", "lab_check": "We found no measured thermodynamic level or formation energy of this defect in an amorphous film, so those and their trends with composition are unchecked. r²SCAN and HSE06 make H a shallow donor in crystalline ZnO, In₂O₃ and β-Ga₂O₃, as H or muonium is observed to be, while DD-PBE0 and HISS put its (+1/−1) level 0.3 eV under β-Ga₂O₃'s conduction edge. In dense amorphous InGaZnO₄ each method makes the lowest H⁺ stabler than the lowest H⁻ up to the conduction edge, in all eight cells, and in HSE06 no neutral atom was stable at any of 58 sites, as measured carriers and muons imply. A hydroxyl beside two trapped electrons, which was searched after that check, is stabler than the cell's lowest H⁺ at the edge in one of them in DD-PBE0 and HISS, and in none in r²SCAN or HSE06. With no bar set, H⁻'s filled level there (at the 50 or so sites where it stood out from the valence band) was on average 27% shallower in HSE06 than a measured state that grows with H but may be OH's, and 3 to 6% deeper in HISS and DD-PBE0. Five of hydrogen's harmonic wavenumbers in crystalline ZnO and In₂O₃ were 5.3% from measured ones in r²SCAN (root mean square, with the stretches' anharmonicity taken out), which just misses our bar of 5%. HSE06's gap of amorphous InGaZnO₄ is 21% under measured ones, and DD-PBE0's and HISS's are 8 to 9% over.", "cell": {"atoms": "In36 Zn36 O90", "side_Å": 12.81, "film's_density_g/cm³": 6.32}, "site": "cell 7, site 108, an O that was chosen at random, apart from its cell's others", "cell's_gap_eV": {"r²SCAN": 0.79, "HSE06": 1.88, "DD-PBE0": 2.55, "HISS": 2.76, "HSE06, relaxed": 1.96}, "calculated_static_permittivity_in_the_correction": 14.6, "charges": [{"charge": "+1", "starting_structures": "56, of which 9 went to another place or bonding", "hydrogen_is": "a hydroxyl", "hydrogen": [{"nearest_O_Å": 0.984, "next_O_Å": 1.83, "between_those_O_Å": 2.77, "nearest_O's_metals": "Zn at 2.03 Å (5 O), In at 2.27 Å (6 O), In at 2.36 Å (5 O)", "Bader_charge_e": 0.6}], "from_the_chosen_site_Å": 3.08, "film's_change": {"furthest_move": "O by 0.91 Å", "move_over_0.5_Å": "2 O, 1 Zn and 1 In", "bonds_broken": "1 In–O and 1 Zn–O", "bonds_made": "1 In–O and 2 Zn–O"}, "atoms_within_3.5_Å_xyz": "H 0.00 0.00 0.00; O -0.92 0.26 -0.23; O 1.80 -0.24 -0.21; Zn 1.21 -1.81 -1.28; O 0.72 1.79 1.75; Zn -2.38 -1.07 0.25; Zn 1.69 1.18 -1.62; In -0.89 2.48 0.26; In -1.17 0.08 -2.57; O 0.91 -0.47 -2.73; O 0.43 2.61 -1.34; In 2.51 0.62 1.65; O -1.71 -1.35 2.31; In -0.69 0.48 3.07; O -1.92 -1.76 -1.84; O -1.94 1.98 2.07", "H's_wavenumbers_cm⁻¹": [3343, 1019, 900], "formation_energy_eV": {"r²SCAN": -1.4, "HSE06": -1.17, "DD-PBE0": -0.88, "HISS": -0.75, "HSE06, relaxed": -1.15}, "of_which_the_images'_correction_in_r²SCAN_eV": 0.08, "to_add_for_a_free_energy_eV": {"for its H, against 0.05 bar of H₂": {"100 °C": 0.44}}}, {"charge": "0", "searched_without": "any start from the hydroxyl beside trapped electrons, which with one electron may be a form too, and the lowest", "starting_structures": "2, of which 1 trapped their charge elsewhere in the film and 1 gave electrons to the conduction band", "no_form": "r²SCAN found none here, and the hybrids weren't tried."}, {"charge": "−1", "searched_as": "H⁻ on metal", "starting_structures": "45, of which 5 went to another place or bonding and 11 gave electrons to the conduction band", "hydrogen_is": "H on metal", "hydrogen": [{"nearest_O_Å": 2.744, "its_metals": "In at 1.80 Å (5 O)", "Bader_charge_e": -0.42}], "from_the_chosen_site_Å": 2.38, "film's_change": {"furthest_move": "O by 0.37 Å"}, "atoms_within_3.5_Å_xyz": "H 0.00 0.00 0.00; In -0.62 1.53 -0.72; In 0.80 -2.48 -0.60; O -0.51 -1.67 -2.11; O 2.67 0.26 0.67; O 0.80 2.69 0.59; O -2.56 0.63 -1.26; Zn 1.74 1.47 1.85; In 2.52 0.72 -1.33; O 1.02 1.86 -2.07; O 0.19 -2.65 1.41; O 0.72 0.08 3.07; O 2.14 -1.28 -1.98; O -2.57 0.05 2.05; Zn 1.22 -1.74 2.78; O -2.05 2.79 0.44", "H's_wavenumbers_cm⁻¹": [1476, 673, 511], "highest_filled_Kohn–Sham_level_with_over_8%_on_H,_where_near_or_over_the_valence_edge_eV": {"r²SCAN": -0.72, "HSE06": -1.58, "DD-PBE0": -2.25, "HISS": -2.37}, "formation_energy_eV": {"r²SCAN": 1.2, "HSE06": 1.07, "DD-PBE0": 0.77, "HISS": 0.68}, "of_which_the_images'_correction_in_r²SCAN_eV": 0.11, "to_add_for_a_free_energy_eV": {"for its H, against 0.05 bar of H₂": {"100 °C": 0.28, "250 °C": 0.39}}}, {"charge": "−1", "searched_as": "a hydroxyl beside two trapped electrons", "starting_structures": "102, of which 48 gave electrons to the conduction band, 7 went to another place or bonding and 7 trapped their charge elsewhere in the film", "hydrogen_is": "a hydroxyl", "hydrogen": [{"nearest_O_Å": 0.974, "next_O_Å": 1.99, "between_those_O_Å": 2.96, "nearest_O's_metals": "In at 2.19 Å (6 O), In at 2.22 Å (6 O)", "Bader_charge_e": 0.58}], "trapped_electrons": {"of_the_highest_filled_level": "In with 3 O has 20% (and gains 0.63 e), In with 4 O has 12% (and gains 0.40 e)", "closest_of_those_metals": "In–In at 2.96 Å, against 3.54 in the perfect film"}, "from_the_chosen_site_Å": 3.21, "film's_change": {"furthest_move": "O by 3.00 Å", "move_over_0.5_Å": "3 O and 2 In", "bonds_broken": "3 In–O", "bonds_made": "1 In–O and 1 Zn–O"}, "atoms_within_3.5_Å_xyz": "H 0.00 0.00 0.00; O -0.23 -0.13 -0.94; O 0.32 0.30 1.94; Zn 1.57 1.88 0.74; O -0.44 -2.45 0.67; Zn 0.74 -1.56 1.95; O 2.43 0.82 -0.56; In -0.04 -2.30 -1.37; In -0.98 1.75 -1.77; Zn -1.60 0.75 2.37; O 0.39 2.92 -0.49; O -2.95 0.25 1.03; In 2.05 0.43 -2.59", "H's_wavenumbers_cm⁻¹": [3553, 1085, 616], "trapped_electrons'_Kohn–Sham_level_eV": {"r²SCAN": -0.06, "HSE06": -0.58, "DD-PBE0": -1.21, "HISS": -1.01, "HSE06, relaxed": -0.59}, "formation_energy_eV": {"r²SCAN": 0.75, "HSE06": 0.53, "DD-PBE0": 0.24, "HISS": 0.28, "HSE06, relaxed": 0.42}, "of_which_the_images'_correction_in_r²SCAN_eV": 0.07, "to_add_for_a_free_energy_eV": {"for its H, against 0.05 bar of H₂": {"100 °C": 0.44}}, "relaxed_at_+1,_in_r²SCAN_at_the_lower_cutoff": {"over_the_form_given_at_+1_eV": 0.7, "film's_furthest_atom_from_its_first_place_Å": 3.17}}], "level_(+1/−1)_from_the_conduction_edge_eV": {"r²SCAN": 1.07, "HSE06": 0.85, "DD-PBE0": 0.56, "HISS": 0.52, "HSE06, relaxed": 0.78}, "that_level_with_each_form_at_−1_eV": {"searched as H⁻ on metal": {"r²SCAN": 1.3, "HSE06": 1.12, "DD-PBE0": 0.82, "HISS": 0.71}, "searched as a hydroxyl beside two trapped electrons": {"r²SCAN": 1.07, "HSE06": 0.85, "DD-PBE0": 0.56, "HISS": 0.52, "HSE06, relaxed": 0.78}}, "stable_charge_at_the_conduction_edge,_before_any_hop": {"r²SCAN": "+1", "HSE06": "+1", "DD-PBE0": "+1", "HISS": "+1", "HSE06, relaxed": "+1"}, "those_methods_agree_on_it": true, "notes": ["In the first form at −1, relaxing in HSE06 led to another structure, with a move of 0.6 Å, so that has no value.", "In the second form at −1, in r²SCAN, the highest filled level lies over the conduction edge or within 0.3 eV of it, so in a larger cell the band may take its electrons.", "In the second form at −1, the film doesn't go back once the defect is undone, but in r²SCAN stays 0.95 eV over where it began."], "note_on_the_runs": "A run of rough relaxations has up to four, with the time of all and the steps of the longest.", "run_times": ["rough r²SCAN relaxations of a search, in our DFT code, 32 runs (162 to 163 atoms): 50 to 580 s each on 8 vCPUs (AMD EPYC).", "relaxations with a learned potential, and not DFT, 2 runs (163 atoms): 6 to 8 s each on one shared H100.", "r²SCAN relaxation and single point, in our DFT code, 4 runs (162 to 163 atoms): 148 to 279 s each on 8 vCPUs (AMD EPYC).", "single points in HSE06, DD-PBE0, HISS, with the search for lower states, in our DFT code, 3 runs (162 to 163 atoms): 46 to 60 s each on one H200.", "HSE06 relaxation and single point, in our DFT code, 3 runs (162 to 163 atoms): 20 to 26 s each on one H200.", "r²SCAN force constants by finite differences, in our DFT code, 3 runs (163 atoms): 296 to 881 s each on 8 vCPUs (AMD EPYC, Intel Xeon).", "the molecule H₂ in each method, in our DFT code (2 atoms): 56 s on one H200.", "rough r²SCAN relaxations of a search, in our DFT code, 28 runs (162 to 163 atoms): 184 to 1,818 s each on 4 vCPUs (AMD EPYC, Intel Xeon).", "single points in HSE06, DD-PBE0, HISS, with the search for lower states, in our DFT code (163 atoms): 39 s on one H100.", "HSE06 relaxation and single point, in our DFT code (163 atoms): 30 s on one H100.", "rough r²SCAN relaxations of a search, in our DFT code (162 atoms): 11 s on one H200.", "r²SCAN relaxation and single point, in our DFT code (162 atoms): 11 s on one H200.", "single points in r²SCAN, HSE06, DD-PBE0, HISS, with the search for lower states, in our DFT code (162 atoms): 129 s on one H200.", "single points in HSE06, with the search for lower states, in our DFT code (162 atoms): 36 s on one H200."]}